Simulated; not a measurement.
{"formula": "Y2Mn2C3", "space_group": "C2/m", "property": "relaxed structure and formation energy", "method": {"name": "r²SCAN", "program": "dft", "known_error": "On magnetic metals in our tests, it missed measured formation enthalpies by 0.08 eV per atom and volumes by 2% on average. Its competing phases and elements may have used any of our builds. Put on one zero, their energies agreed within 0.13 meV per atom in nine of ten, but about one magnetic run in fifty ended in another state."}, "notes": ["A learned potential took the relaxation's first steps, and DFT finished it. No distortion of lower symmetry was looked for, except any that an order of spins or orbitals brings, so the crystal may be unstable against one.", "The hull is built from a list of measured and predicted phases of these elements, in the same method. Most of those were relaxed by a learned potential and then loosely by DFT, which in a few left the potential's cell as it was.", "In our tests the cohesive energies of 22 transition metals missed by 0.4 eV per atom on average, and a compound carries its elements' errors in proportion.", "The states at the Fermi level are averaged over about 0.1 eV.", "A label such as C1 counts that element's sites, in the structure's order.", "The formation energy is relative to hcp Y (ferromagnetic in r²SCAN, unlike the real metal; the moments lower that metal by about 40 meV per Y atom), antiferromagnetic δ-Mn (lower in r²SCAN than its usual form) and graphite.", "r²SCAN can give a metal moments that are too large, or that the real one lacks, and can choose the wrong order."], "values": {"formation_energy_eV_per_atom": -0.317, "energy_above_hull_meV_per_atom": 59, "cohesive_energy_eV_per_atom": 5.68, "band_gap_eV": 0.0, "states_at_fermi_level_per_eV_per_atom": 0.33, "unenhanced_sommerfeld_coefficient_mJ_per_K2_per_mol_of_atoms": 0.78, "density_g_per_cm3": 5.98, "volume_Å3_per_atom": 12.84, "magnetic_order": "antiferromagnetic", "kind_of_order_is_decided_in_this_method": true, "net_moment_μB_per_formula_unit": 0.0, "dimensions_of_bonding": 3, "is_polar": false, "nearest_neighbours_Å": {"Mn–C": 1.83, "Y–C": 2.44}, "neighbours": {"Y": "7 C (2 at 2.44, 3 at 2.71 and 2 at 3.03 Å), 6 Mn at 3.03 to 3.28 Å and 6 Y at 3.16 to 3.53 Å [1 more C at 3.62 Å]", "Mn": "4 C (1 at 1.83, 2 at 1.98 and 1 at 2.06 Å), 2 Mn at 2.48 Å and 6 Y at 3.03 to 3.28 Å [MnC₄ tetrahedron, uneven bonds, angles 104 to 116°]", "C1": "2 Mn at 1.83 Å (180° apart) and 4 Y at 2.44 Å", "C2": "3 Mn (2 at 1.98 and 1 at 2.06 Å) and 5 Y (3 at 2.71 and 2 at 3.03 Å)"}, "lowest_mixture_of_other_formulas": [{"formula": "Y11Mn12C18", "space_group": "I-43m", "share_of_atoms": 0.689, "formation_energy_eV_per_atom": -0.371, "structure_is_by_analogy": true}, {"formula": "Y12Mn5C15", "space_group": "P-62m", "share_of_atoms": 0.269, "formation_energy_eV_per_atom": -0.444, "structure_is_from": "the Materials Project"}, {"formula": "Mn", "share_of_atoms": 0.042}], "energy_above_that_mixture_meV_per_atom": 59}, "structure": {"cell": {"a": 10.329, "b": 3.363, "c": 6.19, "beta": 123.27}, "sites": [["Y", "4i", 0.4265, 0, 0.6664], ["Mn", "4i", 0.1995, 0, 0.0826], ["C", "2a", 0, 0, 0], ["C", "4i", 0.1922, 0, 0.7433]], "relaxed_in": "r²SCAN", "before_relaxation": {"source": "a calculated one from the Open Quantum Materials Database", "space_group": "C2/m", "cell": {"a": 10.174, "b": 3.366, "c": 6.21, "beta": 123.57}, "sites": [["Y", "4i", 0.4281, 0, 0.6661], ["Mn", "4i", 0.201, 0, 0.0834], ["C", "2a", 0, 0, 0], ["C", "4i", 0.192, 0, 0.7504]]}}, "notes_on_the_results": {"notes": ["Through its 7 C, Y shares faces with 3 Y, edges with 5 Y and 6 Mn, and corners with 6 Y and 7 Mn. Through its 4 C, Mn shares edges with 6 Y and 2 Mn, and corners with 7 Y and 3 Mn (Mn–C–Mn 116 to 180°).", "Another structure of this formula, one built by analogy with a form of Y₂Cr₂C₃, in space group C2/m too but with its atoms arranged differently, lies 31 meV per atom below the crystal. That structure has a formation energy of −0.348 eV per atom and 13.4 Å³ per atom, and is listed with 7 atoms in its primitive cell. On its own mesh of k-points, that structure's gap is zero in r²SCAN."]}, "run_times": {"relaxation_and_ground_state": ["The learned potential PET-OMat, first guess at the structure, which DFT may not use (7 atoms): 13 s on 4 vCPUs (AMD EPYC).", "r²SCAN single point, 3 runs (7 atoms): from 7 s (540 k-points, light settings) to 9 s (108 k-points, spin-polarised) on 4 vCPUs (AMD EPYC), summing to 23 s.", "r²SCAN single point, 33 runs (spin-polarised): from 6 s (7 atoms, 450 k-points, light settings) to 32 s (14 atoms, 270 k-points, light settings) on 16 vCPUs, summing to 7.8 min.", "r²SCAN relaxation, 8 runs (spin-polarised): from 16 s (7 atoms, 450 k-points, 7 steps) to 26 s (7 atoms, 1,080 k-points, 5 steps) on 16 vCPUs, summing to 2.8 min.", "r²SCAN single point, 2 runs (14 atoms, spin-polarised, light settings): 99 s (270 k-points) and 2.2 min (288 k-points) on 16 vCPUs (AMD EPYC).", "r²SCAN single point with band energies (7 atoms, 1,080 k-points, bands at 661 k-points, spin-polarised): 27 s on 16 vCPUs (AMD EPYC).", "Together these used 4.0 vCPU-hours."]}}